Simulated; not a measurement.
{"formula": "MgZr2Sn", "space_group": "P4/mmm", "property": "Bader charges", "method": {"name": "r²SCAN, with Bader's analysis of the density", "program": "our DFT code", "known_error": "In our tests on over 100 crystals, our DFT code's and VASP's mean charges of an element differed by 0.01 e in the median, and by about 0.3 e at most, in perchlorates, where our DFT code's match a calculation with all the electrons."}, "notes": ["A Bader charge is not an oxidation state: in a salt it's usually smaller, and in an alloy it also counts how the atoms share the space.", "Our own script averages the atoms' charges, and gives any maximum of the density on a bond between two like atoms of a non-metal or metalloid to those atoms.", "Electrons between the atoms, as in an electride, count as an atom's unless the density has a maximum there.", "The values leave out spin–orbit coupling."], "caution": "Some of these results are doubtful; see the notes after them.", "values": {"mean_charges_e": {"Mg": null, "Zr": 0.33, "Sn": -1.99}, "mean_basin_volumes_Å3": {"Mg": 6.6, "Zr": 22.3, "Sn": 35.0}, "electrons_outside_the_atoms_per_formula_unit": null}, "structure": {"cell": {"a": 4.387, "c": 4.521}, "sites": [["Mg", "1a", 0, 0, 0], ["Zr", "2e", 0, 0.5, 0.5], ["Sn", "1c", 0.5, 0.5, 0]], "relaxed_in": "r²SCAN", "starting_structure": "a calculated one from the Alexandria database"}, "ground_state": {"method": "r²SCAN", "program": "our DFT code", "energy_above_hull_meV_per_atom": 88, "magnetic_order": "none"}, "notes_on_the_results": {"notes": ["The density has maxima away from the nuclei, whose 0.12 electrons per formula unit belong to no atom.", "Some are so faint that a small change of the density could remove them. Mg has +1.46 e with them and about +1.33 without, so its charge is not settled."]}, "run_times": {"this_property": ["Our DFT code, r²SCAN single point with Bader charges (4 atoms, 2,420 k-points): 29 s on 4 vCPUs (Intel Xeon)."]}}